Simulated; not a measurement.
{"formula": "Li6MgPb2", "space_group": "P-3m1", "property": "orbital make-up of the electronic states", "method": {"name": "r²SCAN, with Löwdin's projections of the states", "program": "our DFT code", "known_error": "In our tests on 61 crystals, our DFT code and VASP agreed within 0.05 eV on a centre and 1 point on a share nine times in ten, but another choice of orbitals often changes a share by 10 to 60% of itself, and typically moves a centre by 0.1 eV, or by 0.3 for an early metal's d and 0.7 for a metal's p."}, "notes": ["Our DFT code projects the states on free atoms' orbitals, made orthogonal by Löwdin's method, and our own script averages over energy, so counts and shares are approximate.", "A shell's centre is the mean energy of the middle 80% of its filled states, over all its element's atoms, and its marks are the means around their 10% and 90% points. Its count includes its share of the bonds, so a formally empty shell has one too.", "Energies are from the Fermi level, and states are counted down to −17 eV. A shell may have gaps between its marks, so its centre is a mean and needn't be a level. Weight in a distant band can pull a mark far out, and the centre too.", "Densities of states are of both spins, and are converged to about 5%, except beside narrow peaks and in dips. Those at the Fermi level are averaged over about 0.1 eV, so beside a steep edge they take in its tail.", "These states are calculated without spin–orbit coupling, which would split Pb 6p."], "caution": "Some of these results are doubtful; see the notes after them.", "values": {"filled_shells": {"Pb 6s": {"electrons_per_atom": 1.7, "centre_eV": -8.84, "lower_mark_eV": -9.2, "upper_mark_eV": -6.0}, "Pb 6p": {"electrons_per_atom": 4.2, "centre_eV": -1.99, "lower_mark_eV": -3.7, "upper_mark_eV": -0.7}}, "states_at_the_fermi_level_per_eV_per_atom": 0.18, "mean_states_per_eV_per_atom_in_ranges_from_the_fermi_level": {"−1.5 to 0 eV": 0.29, "−0.3 to 0 eV": 0.16, "0 to 0.3 eV": 0.24, "0 to 1.5 eV": 0.21}, "shares_at_the_fermi_level_percent": {"Pb 6p": 49, "Pb 6s": 3, "the rest": 49}, "states_at_the_fermi_level_per_eV_per_atom_of_its_element": {"Pb 6s": 0.021, "Pb 6p": 0.39}}, "structure": {"cell": {"a": 4.766, "c": 8.576}, "sites": [["Li", "2c", 0, 0, 0.3258], ["Li", "2d", "1/3", "2/3", 0.1096], ["Li", "2d", "1/3", "2/3", 0.4295], ["Mg", "1a", 0, 0, 0], ["Pb", "2d", "1/3", "2/3", 0.7665]], "relaxed_in": "r²SCAN", "starting_structure": "a calculated one from the Alexandria database"}, "ground_state": {"method": "r²SCAN", "program": "our DFT code", "energy_above_hull_meV_per_atom": 24, "magnetic_order": "none"}, "notes_on_the_results": {"notes": ["Within 1.5 eV of the Fermi level the density of states, per eV and atom and averaged over about 0.1 eV, is highest (0.49) at −1.25 eV. It stays above half of that from −2.83 to −0.63 eV, which reaches beyond those 1.5 eV. Within 1.5 eV of the Fermi level it is lowest (0.15) at +0.70 eV.", "The rest of the states lies in shells that aren't named, such as most elements' outer s, or in no orbital, as between the atoms. At the Fermi level it is so large that the named shells are a poor description. Most metals' empty p shells aren't projected on, so their neighbours' counts and shares take in part of that weight.", "The remaining notes are on the crystal's structure and ground state.", "The crystal lies 24 meV per atom above another structure of this formula, one from our own calculations in space group P3m1."]}, "run_times": {"this_property": ["Our DFT code, r²SCAN single point with density of states (9 atoms, 324 k-points, 2,048-point k-mesh for the density of states): 15 s on 16 vCPUs (Intel Xeon)."]}}